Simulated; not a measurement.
{"formula": "NdTe3", "space_group": "Cmcm", "property": "Bader charges", "method": {"name": "r²SCAN+rVV10, with Bader's analysis of the density", "program": "our DFT code", "known_error": "In our tests on ten compounds of lanthanides with 4f in the core, our DFT code's charge on the lanthanide was 0.03 to 0.08 e higher than VASP's, and no other element's differed by more."}, "notes": ["Sites are numbered by element in the order of the structure's list, and are given only where an element's atoms differ by 0.05 e or more.", "A Bader charge is not an oxidation state: in a salt it's usually smaller, and in an alloy it also counts how the atoms share the space.", "Our own script averages the atoms' charges, and gives any maximum of the density on a bond between two like atoms of a non-metal or metalloid to those atoms.", "Electrons between the atoms, as in an electride, count as an atom's unless the density has a maximum there.", "The values leave out spin–orbit coupling.", "The remaining notes are on the crystal's structure and ground state.", "Nd is calculated as trivalent, with its 4f electrons held in the core, so their moment and levels are left out. Its PAW file is pslibrary's, regenerated with an added f projector that was set by agreement with VASP.", "The ground state's values with spin–orbit coupling are our DFT code's without it, plus the changes that VASP finds in r²SCAN, since our DFT code can't add it with our PAW files that hold 4f electrons in the core."], "values": {"mean_charges_e": {"Nd": 1.69, "Te": -0.56}, "charges_of_unlike_sites_e": {"Te1": -1.12, "Te2": -0.29, "Te3": -0.28}, "mean_basin_volumes_Å3": {"Nd": 20.4, "Te": 35.0}}, "structure": {"cell": {"a": 4.336, "b": 26.269, "c": 4.4}, "sites": [["Nd", "4c", 0, 0.169, 0.25], ["Te", "4c", 0, 0.2946, 0.25], ["Te", "4c", 0, 0.5713, 0.25], ["Te", "4c", 0, 0.9285, 0.25]], "relaxed_in": "r²SCAN+rVV10", "starting_structure": "a measured one from the Crystallography Open Database"}, "ground_state": {"method": "r²SCAN+rVV10", "program": "our DFT code", "energy_above_hull_meV_per_atom": 0, "magnetic_order_without_4f_moments": "none"}, "run_times": {"this_property": ["Our DFT code, r²SCAN+rVV10 single point with Bader charges (8 atoms, 480 k-points): 15 s on 16 vCPUs (AMD EPYC)."]}}